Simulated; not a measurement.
{"formula": "CsLiPbBr4", "space_group": "P2_1/m", "property": "relaxed structure and formation energy", "method": {"name": "r²SCAN+rVV10", "program": "dft"}, "notes": ["A learned potential took the relaxation's first steps, and DFT finished it. No distortion of lower symmetry was looked for, except any that an order of spins or orbitals brings, so the crystal may be unstable against one.", "The values with spin–orbit coupling rest on a further run, with no atom moved. All the others leave it out. In our tests on four compounds of Pb, formation energies lay 0.12 eV per atom below measured enthalpies on average without the coupling, and 0.03 below with it.", "The hull is built from a list of measured and predicted phases of these elements, in the same method. Most of those were relaxed by a learned potential and then loosely by DFT, which in a few left the potential's cell as it was.", "Without spin–orbit coupling, which lowers free atoms of Tl, Pb, Bi and Po, the cohesive energy is too high.", "A label such as Br1 counts that element's sites, in the structure's order.", "The formation energy is relative to bcc Cs, bcc Li, fcc Pb and solid Br₂.", "Our list of phases has no other structure of this formula, so none was compared.", "Without spin–orbit coupling, the gap in r²SCAN+rVV10 of a halide of Tl or Pb is typically about 10% too narrow.", "With spin–orbit coupling a gap in r²SCAN+rVV10 is usually too narrow, so it needn't be nearer the real one than the gap without."], "values": {"formation_energy_eV_per_atom": -1.53, "energy_above_hull_meV_per_atom": 31, "cohesive_energy_eV_per_atom": 3.16, "band_gap_eV": 3.85, "gap_is_direct": false, "least_direct_gap_eV": 3.89, "density_g_per_cm3": 4.83, "volume_Å3_per_atom": 32.74, "magnetic_order": "none", "formation_energy_with_spin_orbit_eV_per_atom": -1.487, "band_gap_with_spin_orbit_eV": 3.15, "least_direct_gap_with_spin_orbit_eV": 3.21, "dimensions_of_bonding": 3, "is_polar": false, "nearest_neighbours_Å": {"Li–Br": 2.42, "Pb–Br": 2.97, "Cs–Br": 3.43}, "neighbours": {"Cs": "9 Br at 3.43 to 4.19 Å and 1 Li at 3.89 Å [2 more Br at 4.85 Å]", "Li": "4 Br (1 at 2.42, 1 at 2.44 and 2 at 2.47 Å) [LiBr₄ tetrahedron, angles 101 to 114°]", "Pb": "6 Br at 2.97 to 3.12 Å [PbBr₆ trigonal prism]", "Br1": "1 Li at 2.44 Å, 1 Pb at 3.12 Å and 4 Cs (1 at 3.66, 2 at 3.82 and 1 at 4.19 Å)", "Br2": "1 Li at 2.42 Å, 1 Pb at 2.97 Å and 1 Cs at 3.43 Å", "Br3": "1 Li at 2.47 Å, 2 Pb at 3.09 and 3.11 Å and 2 Cs at 3.68 and 3.89 Å"}, "shortest_distances_of_other_pairs_Å": {"Li–Pb": 3.61}, "lowest_mixture_of_other_formulas": [{"formula": "CsPbBr3", "space_group": "Pnma", "share_of_atoms": 0.714, "formation_energy_eV_per_atom": -1.491, "structure_is_from": "the Materials Project"}, {"formula": "LiBr", "space_group": "Fm-3m", "share_of_atoms": 0.286, "formation_energy_eV_per_atom": -1.736, "structure_is_from": "the Materials Project"}], "energy_above_that_mixture_meV_per_atom": 31}, "structure": {"cell": {"a": 6.832, "b": 7.347, "c": 9.822, "beta": 111.6}, "sites": [["Cs", "2e", 0.2438, 0.25, 0.4396], ["Li", "2e", 0.7087, 0.25, 0.8167], ["Pb", "2e", 0.2763, 0.25, 0.9517], ["Br", "2e", 0.9003, 0.25, 0.6506], ["Br", "2e", 0.9371, 0.25, 0.073], ["Br", "4f", 0.4644, 0.509, 0.7833]], "relaxed_in": "r²SCAN+rVV10", "before_relaxation": {"source": "a calculated one from the Alexandria database", "space_group": "P2_1/m", "cell": {"a": 7.198, "b": 7.603, "c": 9.858, "beta": 109.54}, "sites": [["Cs", "2e", 0.242, 0.25, 0.4416], ["Li", "2e", 0.7272, 0.25, 0.8276], ["Pb", "2e", 0.2792, 0.25, 0.9541], ["Br", "2e", 0.9275, 0.25, 0.6644], ["Br", "2e", 0.9562, 0.25, 0.0779], ["Br", "4f", 0.4876, 0.503, 0.7919]]}}, "notes_on_the_results": {"notes": ["Through its 4 Br, Li shares edges with 2 Pb, and corners with 2 Pb. Through its 6 Br, Pb shares edges with 2 Li and 2 Pb, and corners with 2 Li. That count leaves out Cs.", "No moments survive from a start with parallel spins.", "The band gap is indirect, from a point near k = (0.01, 0.28, −0.51) to a point near k = (0.43, 0.38, 0.02). The least direct gap lies at a point near k = (0, 0.33, 0.5). Here k is in the reciprocal axes of the conventional cell."], "on_the_method": {"known_error": "On compounds with a large volume per atom in our tests, it missed measured formation enthalpies by 0.06 eV per atom and volumes by 1.7% on average. Its competing phases and elements may have used any of our builds. Put on one zero, their energies agreed within 0.13 meV per atom in nine of ten, but about one magnetic run in fifty ended in another state."}}, "run_times": {"relaxation_and_ground_state": ["The learned potential PET-MAD, first guess at the structure, which DFT may not use (14 atoms): 13 s on 4 vCPUs (Intel Xeon).", "r²SCAN+rVV10 single point, 2 runs (14 atoms): 12 s (18 k-points) and 24 s (24 k-points, spin-polarised) on 4 vCPUs (Intel Xeon).", "r²SCAN+rVV10 single point (14 atoms, 90 k-points): 8 s on 16 vCPUs (Intel Xeon).", "r²SCAN+rVV10 relaxation (14 atoms, 24 k-points, 7 steps): 13 s on 16 vCPUs (Intel Xeon).", "r²SCAN+rVV10 single point with band energies, 3 runs (14 atoms, 24 k-points): from 5 s (bands at 15 k-points) to 13 s (bands at 75 k-points) on 16 vCPUs (Intel Xeon), summing to 29 s.", "r²SCAN+rVV10+SOC single point with band energies, 2 runs (14 atoms, 18 k-points): 13 s (bands at 17 k-points) and 18 s (with a search for the band edges over many further k-points) on 16 vCPUs (Intel Xeon).", "Together these used 25 vCPU-minutes."]}}